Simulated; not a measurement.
{"material": "amorphous As₄₂Te₃₉Se₁₉", "family": "infrared chalcogenide glasses", "design": {"base": "As", "second": "Se", "second_percent": 19, "third": "Te", "third_percent": 39, "fourth": null, "fourth_percent": 0}, "nominal_atomic_percent": {"As": 42.0, "Se": 19.0, "Te": 39.0}, "method": "One cell of this glass, which learned potentials quenched from the melt and DFT then relaxed. One cell's values scatter about the glass's. The melts were cooled under a load, which was chosen to bring six trial glasses near their measured densities. So fast a quench leaves more disorder than a real glass has, and the composition may really crystallise or unmix. VASP then calculated the cells in r²SCAN+rVV10 at one k-point, without spin. A cell counts as relaxed if no force is over 0.15 eV/Å. A learned potential proposes how the ions follow a strain or a field, and directions in which it slides are pinned. That can leave one cell's modulus a fifth too high. The moduli are Voigt's averages, an upper bound. Neighbours are counted within 0.4 Å of the sum of their covalent radii but not across four-membered rings, and their means are over the atoms. The mean bond length averages each kind of bond's median. The formation energy is from the elements' crystals and molecules, whose runs had their own cutoff and k-meshes, with no correction. The electrons' responses are plain r²SCAN's. The spectrum is of independent electrons on a finer mesh, with the empty bands raised by HSE06's shift. Tauc's line is fitted where α is 100,000 to 400,000 per cm. The index is at 1550 nm, from that spectrum alone. The index leaves out the defects' absorption, below the Tauc gap or under 0.25 eV in r²SCAN. A nearly gapless cell's index can be a fifth from the others'.", "check_against_measurements": {"summary": "Against measurements on chalcogenide films and glasses, this method's mean error, and its root-mean-square error in a change, were: density 3% low and 4% (32 cases, and 1 with no value); Young's modulus 14% low and 20% (32 cases); index 7% high and 11% (18 cases); dielectric constant κ 4% high and 24% (8 cases, and 2 with no value); Tauc gap 22% low and 29% (27 cases). Over amorphous materials of all sorts, they were 1% high and 2% for 50 bond lengths, and 1% high and 13% for 53 coordination numbers. Between like materials the Tauc gap did no better than predicting no change. There were too few cases to judge dielectric constant κ. No formation energy or thermal conductivity was compared.", "properties": {"density": {"bar": "met", "least_change_taken_as_resolved": "10%"}, "Young's modulus": {"bar": "missed, with an error in a change of 20%, against a bar of 13% and 44% for predicting no change", "least_change_taken_as_resolved": "22%"}, "refractive index": {"bar": "missed, with an error in a change of 11%, against a bar of 3.5% and 22% for predicting no change", "least_change_taken_as_resolved": "13%"}, "mean bond length": {"bar": "missed, with an error in a change of 2.7% among films, against a bar of 2% and 22% for predicting no change", "least_change_taken_as_resolved": "4%"}, "mean coordination number": {"bar": "missed, with an error in a change of 13% (15% among films), against a bar of 10% and 69% for predicting no change", "least_change_taken_as_resolved": "17%"}}, "failed": {"Tauc gap, between like materials": "an error in a change of 29%, against a bar of 9% and 24% for predicting no change"}}, "atoms_in_the_cell": {"As": 42, "Se": 19, "Te": 39}, "density_g_per_cm3": 5.122, "mean_coordination": 2.5, "mean_bond_length_angstrom": 2.588, "formation_energy_ev_per_atom": 0.064, "static_dielectric_constant": 20.734, "refractive_index": 4.006, "tauc_gap_ev": 0.904, "electronic_dielectric_constant": 13.239, "hse06_gap_between_levels_at_gamma_ev": 1.019, "failures": ["It gave no elastic constants. They came out unstable, which this method's noise can cause."], "structure_from_the_learned_potential": {"cubic_cell_side_angstrom": 14.574, "positions_angstrom": {"As": [[10.953, 10.782, 5.895], [4.516, 4.996, 6.016], [6.175, 12.838, 7.823], [10.219, 7.886, 0.352], [5.076, 5.376, 11.979], [1.517, 5.259, 8.325], [2.411, 11.818, 4.113], [11.548, 5.094, 7.338], [3.423, 1.27, 7.192], [9.669, 2.534, 9.32], [8.842, 11.626, 6.799], [1.207, 9.179, 8.675], [6.647, 8.109, 10.756], [9.306, 11.944, 10.33], [5.778, 13.92, 13.406], [4.234, 12.711, 5.596], [7.883, 9.667, 13.785], [0.455, 5.751, 5.216], [13.5, 4.888, 3.461], [13.924, 10.718, 12.486], [13.397, 1.112, 1.527], [2.94, 4.727, 2.926], [10.6, 4.768, 1.717], [10.069, 6.898, 8.234], [7.238, 10.132, 5.657], [4.3, 10.235, 1.115], [14.13, 11.6, 6.519], [10.838, 1.842, 13.911], [12.486, 5.674, 11.411], [14.123, 0.401, 12.374], [9.541, 0.443, 7.924], [8.123, 2.247, 5.337], [12.867, 7.824, 10.272], [13.337, 12.275, 14.316], [7.542, 0.86, 1.865], [0.865, 13.571, 13.968], [9.46, 10.732, 2.45], [3.597, 4.073, 0.623], [5.822, 2.513, 2.522], [11.455, 9.725, 1.425], [13.394, 4.053, 9.776], [10.46, 2.6, 4.588]], "Se": [[12.2, 13.478, 12.498], [12.975, 2.939, 0.025], [9.115, 6.642, 2.154], [13.923, 10.719, 8.756], [10.484, 4.971, 5.204], [4.297, 0.5, 5.095], [4.503, 7.092, 10.398], [5.72, 13.934, 1.224], [9.038, 10.193, 8.732], [7.78, 0.152, 4.164], [5.974, 3.836, 0.514], [7.347, 13.312, 9.9], [1.451, 10.295, 5.732], [4.52, 6.498, 3.175], [7.078, 6.657, 12.618], [0.665, 7.932, 10.709], [1.037, 3.762, 6.476], [7.241, 3.929, 3.84], [3.186, 6.593, 7.263]], "Te": [[0.502, 10.385, 1.798], [2.435, 1.637, 0.274], [11.882, 2.092, 10.676], [3.394, 9.594, 13.177], [0.74, 5.693, 1.701], [3.22, 6.176, 13.703], [12.58, 8.606, 3.524], [14.14, 2.368, 3.784], [2.835, 8.609, 2.547], [0.947, 14.269, 10.216], [0.634, 13.719, 4.135], [5.432, 10.203, 7.642], [6.493, 6.741, 6.08], [9.166, 11.9, 0.006], [10.795, 0.511, 1.646], [4.258, 14.147, 9.061], [0.511, 8.908, 14.036], [11.184, 13.358, 9.079], [13.352, 6.992, 6.86], [10.103, 8.531, 4.815], [11.671, 9.321, 12.175], [5.269, 3.155, 7.834], [6.006, 10.503, 12.063], [7.752, 2.438, 11.156], [11.001, 12.396, 3.804], [3.15, 10.616, 9.62], [9.187, 3.873, 14.276], [0.61, 14.034, 6.909], [2.161, 12.289, 11.88], [8.285, 0.263, 12.825], [4.013, 1.241, 12.658], [0.627, 3.914, 11.685], [9.968, 6.101, 10.772], [11.613, 1.312, 6.543], [7.75, 5.668, 8.344], [6.44, 8.735, 1.221], [2.876, 3.628, 9.939], [12.239, 6.227, 0.246], [6.029, 11.69, 3.916]]}}, "structure_relaxed_by_dft": {"cubic_cell_side_angstrom": 14.612, "positions_angstrom": {"As": [[11.035, 10.788, 5.986], [4.534, 4.945, 6.041], [6.187, 12.915, 7.768], [10.335, 7.993, 0.239], [5.18, 5.376, 11.916], [1.465, 5.108, 8.365], [2.386, 11.754, 4.053], [11.579, 5.077, 7.381], [3.38, 1.281, 7.208], [9.619, 2.519, 9.377], [8.906, 11.603, 6.875], [1.273, 9.157, 8.637], [6.626, 8.19, 10.752], [9.326, 12.014, 10.36], [5.787, 13.974, 13.572], [4.159, 12.722, 5.6], [7.927, 9.737, 13.917], [0.494, 5.562, 5.222], [13.668, 4.689, 3.361], [13.998, 10.768, 12.34], [13.41, 1.013, 1.467], [2.914, 4.939, 2.996], [10.544, 4.868, 1.777], [10.086, 6.87, 8.36], [7.258, 10.139, 5.738], [4.343, 10.381, 1.094], [14.213, 11.56, 6.438], [10.768, 1.811, 14.038], [12.544, 5.721, 11.403], [14.072, 0.472, 12.354], [9.537, 0.453, 7.926], [8.401, 2.369, 5.289], [12.873, 7.855, 10.22], [13.361, 12.267, 14.234], [7.563, 0.93, 1.946], [0.786, 13.714, 14.002], [9.465, 10.645, 2.548], [3.597, 4.13, 0.725], [5.976, 2.698, 2.615], [11.538, 9.782, 1.503], [13.415, 3.999, 9.826], [10.748, 2.666, 4.559]], "Se": [[12.129, 13.63, 12.615], [12.952, 2.89, 0.046], [9.105, 6.791, 2.038], [13.918, 10.55, 8.618], [10.422, 5.024, 5.312], [4.141, 0.458, 5.076], [4.445, 7.199, 10.502], [5.647, 14.143, 1.34], [9.132, 10.18, 8.831], [7.706, 0.288, 4.274], [5.981, 3.943, 0.551], [7.387, 13.386, 9.866], [1.522, 10.241, 5.737], [4.527, 6.626, 3.228], [7.115, 6.745, 12.603], [0.631, 7.918, 10.667], [0.933, 3.58, 6.53], [7.544, 4.078, 3.797], [3.112, 6.479, 7.293]], "Te": [[0.525, 10.408, 1.638], [2.503, 1.709, 0.21], [11.778, 2.156, 10.836], [3.514, 9.732, 13.208], [0.713, 5.992, 1.78], [3.234, 6.005, 13.581], [12.607, 8.565, 3.572], [0.103, 2.272, 3.437], [2.773, 8.703, 2.4], [0.811, 14.23, 10.226], [0.565, 13.618, 4.121], [5.487, 10.286, 7.751], [6.431, 6.794, 6.169], [9.07, 11.98, 0.211], [10.776, 0.571, 1.802], [4.259, 14.187, 9.039], [0.583, 8.964, 13.858], [11.194, 13.38, 9.021], [13.44, 6.891, 6.809], [10.158, 8.571, 4.903], [11.702, 9.32, 12.175], [5.342, 3.088, 7.774], [6.125, 10.62, 12.153], [7.734, 2.375, 11.22], [10.854, 12.433, 3.895], [3.103, 10.669, 9.663], [9.167, 3.878, 14.383], [0.611, 13.985, 6.933], [2.117, 12.36, 11.999], [8.284, 0.188, 12.953], [4.086, 1.282, 12.66], [0.656, 3.836, 11.695], [10.004, 5.994, 10.88], [11.698, 1.308, 6.584], [7.73, 5.698, 8.385], [6.357, 8.701, 1.152], [2.889, 3.521, 9.976], [12.248, 6.214, 0.258], [6.063, 11.738, 4.015]]}}, "run_times": ["melt and quench on a learned NEP in LAMMPS, and an anneal on PET-MAD-S 1.6, 6 runs (100 atoms): 1,246 to 1,586 s each on 4 vCPUs (AMD EPYC).", "r²SCAN+rVV10 relaxation in VASP, 6 runs (100 atoms): 416 to 1,340 s each on 16 vCPUs (AMD EPYC).", "r²SCAN response to a field in VASP, 3 runs (100 atoms): 2,516 to 3,585 s each on 16 vCPUs (AMD EPYC).", "r²SCAN+rVV10 force constants in VASP, 3 runs (100 atoms): 506 to 786 s each on 16 vCPUs (AMD EPYC).", "r²SCAN+rVV10 elastic constants in VASP, with no result: 1,375 s on 16 vCPUs (AMD EPYC).", "HSE06 levels in VASP, 4 runs (100 atoms): 189 to 266 s each on 16 vCPUs (AMD EPYC, Intel Xeon).", "r²SCAN optical spectrum in VASP, 4 runs (100 atoms): 602 to 706 s each on 16 vCPUs (AMD EPYC).", "r²SCAN response to a field in VASP, with no result: 120 s on 16 vCPUs (AMD EPYC).", "r²SCAN+rVV10 elastic constants in VASP, 5 runs (100 atoms): 862 to 1,846 s each on 16 vCPUs (AMD EPYC)."]}